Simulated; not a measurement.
{"formula": "C17H11CoN3O4", "space_group": "Pc", "property": "band gap and magnetic moments under pressure", "method": {"name": "r²SCAN+rVV10, from cells of slightly less and more volume with the shape and atoms relaxed, at 0 K", "program": "dft", "known_error": "In our tests of r²SCAN on nine mostly stiff crystals without moments, the gap's dE/d ln V was on average 1.0 eV from the measured one and its dE/dP 7 meV per GPa, though a soft crystal's error per GPa can be many times that, and those tests say nothing of a magnet's slopes."}, "notes": ["Its molecules, chains or layers are only weakly bound to one another, so the modulus, and any slope per GPa, is rough.", "The remaining notes are on the crystal's structure and ground state.", "Without a U, the gap in r²SCAN+rVV10 of a compound with moments on an open d shell can be several times too narrow.", "r²SCAN+rVV10 can choose the wrong magnetic order, or give one to a crystal that really has none."], "caution": "Some of these results are doubtful; see the notes after them.", "structure": {"cell": {"a": 7.526, "b": 9.268, "c": 12.096, "beta": 122.24}, "sites": [["Co", "2a", 0.0005, 0.2481, 0.0012], ["C", "2a", 0.0241, 0.298, 0.4646], ["C", "2a", 0.1416, 0.0843, 0.2544], ["C", "2a", 0.1525, 0.2457, 0.5907], ["C", "2a", 0.1774, 0.4849, 0.6693], ["C", "2a", 0.1762, 0.0945, 0.9166], ["C", "2a", 0.2308, 0.3405, 0.6955], ["C", "2a", 0.2717, 0.006, 0.8585], ["C", "2a", 0.4134, 0.1521, 0.2307], ["C", "2a", 0.4827, 0.0184, 0.8978], ["C", "2a", 0.5532, 0.0632, 0.3322], ["C", "2a", 0.6069, 0.3438, 0.5846], ["C", "2a", 0.625, 0.4927, 0.5825], ["C", "2a", 0.637, 0.1073, 0.0136], ["C", "2a", 0.7109, 0.2733, 0.7045], ["C", "2a", 0.746, 0.4336, 0.1997], ["C", "2a", 0.8453, 0.4885, 0.816], ["C", "2a", 0.9781, 0.4449, 0.4458], ["O", "2a", 0.0284, 0.042, 0.9245], ["O", "2a", 0.2393, 0.2222, 0.9528], ["O", "2a", 0.6602, 0.0773, 0.1203], ["O", "2a", 0.735, 0.2044, 0.9924], ["N", "2a", 0.0555, 0.4634, 0.048], ["N", "2a", 0.2089, 0.1608, 0.1894], ["N", "2a", 0.8269, 0.344, 0.8171], ["H", "2a", -0.024, 0.0917, 0.2197], ["H", "2a", 0.1898, 0.1317, 0.6052], ["H", "2a", 0.2329, 0.4361, 0.2472], ["H", "2a", 0.3293, 0.3038, 0.7955], ["H", "2a", 0.4632, 0.2146, 0.1766], ["H", "2a", 0.5145, 0.2816, 0.4957], ["H", "2a", 0.5482, 0.4469, -0.0082], ["H", "2a", 0.7145, 0.0556, 0.3581], ["H", "2a", 0.7023, 0.1569, 0.7106], ["H", "2a", 0.7623, 0.3176, 0.1985], ["H", "2a", 0.9624, 0.2242, 0.3829]], "relaxed_in": "r²SCAN+rVV10", "starting_structure": "a measured one from the Crystallography Open Database"}, "values": {"gap_slope_with_pressure_meV_per_GPa": -34.6, "gap_slope_with_log_volume_eV": 0.69, "least_direct_gap_slope_with_log_volume_eV": 0.69, "log_moment_slope_with_log_volume": -0.01, "hydrostatic_bulk_modulus_GPa": 20.0}, "ground_state": {"method": "r²SCAN+rVV10", "program": "dft", "energy_above_hull_meV_per_atom": 212, "band_gap_eV": 1.69, "magnetic_order": "ferromagnetic", "kind_of_order_is_decided_in_this_method": false}, "notes_on_the_results": {"notes": ["With 2% less and more volume (steps of 0.02 in ln V), and the shape and atoms relaxed, in the same magnetic order, the pressure changes by +0.44 and −0.36 GPa, which is a bulk modulus of 20.0 GPa. Each 1% of volume changes a by 0.32%, b by 0.00% and c by 0.63%, and the angles too.", "The r²SCAN+rVV10 gap changes by −14 meV when squeezed and by +14 meV when stretched, so dE/d ln V is 0.69 eV and dE/dP is −34.6 meV per GPa.", "The gap stays direct, so the least direct gap has nearly the same slope.", "The integral of the spin density's size, which is 0.09 μB per atom, changes by +0.03% when squeezed and by −0.02% when stretched, so d ln m/d ln V is −0.01. The net moment doesn't change.", "Its elastic constants didn't settle whether the structure is mechanically stable, and these results are for it with its symmetry kept.", "A slope of under 1 eV in the volume is within the method's error, so even its sign is unsure.", "The remaining notes are on the crystal's structure and ground state.", "The magnetic order is undecided, since the lowest states are too close to rank with confidence. The spins lie 7.5 Å or more apart and hardly couple, so they would be paramagnetic at all but the lowest temperatures."]}, "run_times": {"this_property": ["r²SCAN+rVV10 relaxation in a fixed cell, 9 runs (72 atoms, 60 k-points, spin-polarised): from 1.8 min (1 step) to 6.9 min (9 steps) on 16 vCPUs (AMD EPYC), summing to 41 min.", "r²SCAN+rVV10 single point with band energies, 3 runs (72 atoms, 60 k-points, bands at 50 k-points, spin-polarised): 96 s to 2.2 min each on 16 vCPUs (AMD EPYC), summing to 5.6 min.", "Together these used 12 vCPU-hours."]}}